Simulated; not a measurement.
{"formula": "Bi3AlTe6", "space_group": "Cmc2_1", "property": "effective masses", "method": {"name": "r²SCAN+rVV10 without spin–orbit coupling or phonons, as the bare bands' conductivity masses, averaged over each edge's carriers at 300 K", "program": "The DFT code and BoltzTraP2 26.3.1"}, "notes": ["A carrier's mass is the harmonic mean over directions.", "The distance to the next band is the least at one k-point, among the states within 0.1 eV of the edge.", "Spin–orbit coupling on its heavy atoms can change the masses markedly.", "Coordinates of k are in the reciprocal axes of the conventional cell.", "The remaining notes are on the crystal's structure and ground state.", "The ground state's band edges weren't searched for again with spin–orbit coupling, so its gap with that may be too wide. The ground state's two gaps alone don't show whether spin–orbit coupling has inverted the bands.", "Without spin–orbit coupling, the gap in r²SCAN+rVV10 of a compound of Pb, Bi or Po can be far wider than the real one, as it is in PbTe and Bi₂Te₃.", "With spin–orbit coupling a gap in r²SCAN+rVV10 is usually too narrow, unless the bands are inverted, so it needn't be nearer the real one than the gap without."], "caution": "Some of these results are doubtful; see the notes after them.", "structure": {"cell": {"a": 12.323, "b": 15.291, "c": 7.271}, "sites": [["Bi", "4a", 0, 0.088, 0], ["Bi", "8b", 0.1811, 0.3942, 0.1248], ["Al", "4a", 0, 0.3026, 0.674], ["Te", "4a", 0, 0.2766, 0.3225], ["Te", "4a", 0, 0.4574, 0.8322], ["Te", "8b", 0.1676, 0.0386, 0.3112], ["Te", "8b", 0.1655, 0.2299, 0.8469]], "relaxed_in": "r²SCAN+rVV10", "starting_structure": "a guess, made by putting other elements into a known structure and scaling its cell"}, "values": {"electron_mass_mₑ": 0.26, "electron_masses_by_direction_mₑ": {"along a": 0.12, "along b": 0.38, "along c": 1.7}, "electron_density_of_states_mass_mₑ": 0.71, "effective_density_of_conduction_states_at_300_K_per_cm3": 1.5e+19, "conduction_bottom_at": "near k = (0, 0, 0.43)", "distance_to_the_next_conduction_band_eV": 0.0, "hole_mass_mₑ": 0.65, "hole_masses_by_direction_mₑ": {"along a": 0.39, "along c": 0.63, "along b": 2.5}, "hole_density_of_states_mass_mₑ": 1.8, "effective_density_of_valence_states_at_300_K_per_cm3": 6e+19, "valence_top_at": "zone-boundary point k = (0, 1, 0)", "distance_to_the_next_valence_band_eV": 0.0}, "ground_state": {"method": "r²SCAN+rVV10", "program": "dft", "energy_above_hull_meV_per_atom": 106, "magnetic_order": "none"}, "notes_on_the_results": {"notes": ["Spin–orbit coupling may invert these bands, which would make these masses false.", "The remaining notes are on the crystal's structure and ground state.", "The crystal's relaxation moved far from the starting structure."], "on_the_method": {"known_error": "Spin–orbit coupling takes much of this crystal's gap, so these masses can be far off, which our tests don't cover."}}, "run_times": {"this_property": ["r²SCAN+rVV10 single point with band energies, 7 runs (20 atoms, 48 k-points): from 13 s (bands at 2 k-points) to 3.1 min (bands at 320 k-points) on 16 vCPUs (AMD EPYC), summing to 12 min.", "BoltzTraP2, band interpolation and Boltzmann transport (20 atoms, 11 bands, 637 irreducible k-points): 13 s on 4 vCPUs (AMD EPYC).", "Together these used 3.3 vCPU-hours."]}}